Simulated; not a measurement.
{"formula": "Ca2MnO4", "space_group": "Pbam", "property": "electric field gradients and quadrupole couplings", "method": {"name": "r²SCAN+U (U = 1.7 eV on Mn)", "program": "dft", "known_error": "In our tests on 74 crystals, none a known magnet or with a U, 83 quadrupole couplings lay typically 10% from the measured ones, but small ones can be far off, and in four salts with nearly degenerate d orbitals Fe's Mössbauer splittings were mostly 1.6 to 3 times too large."}, "notes": ["The gradients are for atoms at rest. Vzz is the tensor's principal value of largest size. A coupling is the size of eQVzz/h, for the isotope's tabulated quadrupole moment Q (Stone, IAEA, INDC(NDS)-0833, 2021). A site's number counts its element's sites in the structure's order.", "The gradients are those of the magnetic state, whose order, uneven filling of the orbitals or slight distortion can give a site a gradient or an asymmetry that the structure's symmetry forbids. Where it makes a site's atoms differ, the largest is given. An NQR line leaves out the hyperfine field of that order, which would split it.", "The remaining notes are on the crystal's structure and ground state.", "In our tests on oxides, the gap in r²SCAN with a U missed measured ones by 0.5 eV on average, and was about as often too wide as too narrow.", "r²SCAN+U can choose the wrong magnetic order, or give one to a crystal that really has none."], "caution": "The crystal's structure or ground state is in some doubt; see the notes after the results.", "structure": {"cell": {"a": 5.672, "b": 9.327, "c": 3.109}, "sites": [["Ca", "4g", 0.0799, 0.3177, 0], ["Mn", "2b", 0, 0, 0.5], ["O", "4g", 0.2098, 0.0489, 0], ["O", "4h", 0.1254, 0.8141, 0.5]], "relaxed_in": "r²SCAN+U (U = 1.7 eV on Mn)", "starting_structure": "a calculated one from the Open Quantum Materials Database"}, "values": {"sites": {"Ca": {"Vzz_1e21_V_per_m2": -4.34, "asymmetry": 0.55, "isotope": "43Ca", "quadrupole_coupling_size_MHz": 4.28, "highest_NQR_line_MHz": 0.888}, "Mn": {"Vzz_1e21_V_per_m2": -9.26, "asymmetry": 0.33, "Vzz_axis": "towards a neighbouring O", "isotope": "55Mn", "quadrupole_coupling_size_MHz": 73.9, "highest_NQR_line_MHz": 21.7}, "O1": {"Vzz_1e21_V_per_m2": -8.5, "asymmetry": 0.58, "isotope": "17O", "quadrupole_coupling_size_MHz": 5.26, "highest_NQR_line_MHz": 1.49}, "O2": {"Vzz_1e21_V_per_m2": 6.42, "asymmetry": 0.31, "isotope": "17O", "quadrupole_coupling_size_MHz": 3.98, "highest_NQR_line_MHz": 1.17}}}, "ground_state": {"method": "r²SCAN+U", "program": "dft", "energy_above_hull_meV_per_atom": 46, "magnetic_order": "antiferromagnetic"}, "notes_on_the_results": {"notes": ["By Löwdin's projections, Mn's d orbitals hold 4.96 electrons, and dxy + dx²−y² − (dxz + dyz)/2 − dz² is −0.10, with z along the axis of Vzz. These counts move charge from anions to cations, so they compare only between sites with like neighbours, and to about 0.03 electron. A positive imbalance makes Vzz more positive, but uneven p orbitals, which aren't counted, often outweigh it.", "The remaining notes are on the crystal's structure and ground state.", "The crystal lies 46 meV per atom above another structure of this formula, one from the Materials Project in space group I4_1/acd."]}, "run_times": {"this_property": ["r²SCAN+U single point with electric field gradients (14 atoms, 216 k-points, spin-polarised): 18 s on 16 vCPUs (AMD EPYC).", "r²SCAN+U single point (14 atoms, 216 k-points, spin-polarised): 16 s on 16 vCPUs (AMD EPYC).", "Together these used 9.1 vCPU-minutes."]}}